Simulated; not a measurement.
{"formula": "AgMn(IO3)4", "space_group": "P-1", "property": "Bader charges", "method": {"name": "r²SCAN+rVV10, with Bader's analysis of the density", "program": "our DFT code", "known_error": "In our tests on over 100 crystals, our DFT code's and VASP's mean charges of an element differed by 0.01 e in the median, and by about 0.3 e at most, in perchlorates, where our DFT code's match a calculation with all the electrons."}, "notes": ["Sites are numbered by element in the order of the structure's list, and are given only where an element's atoms differ by 0.05 e or more.", "A Bader charge is not an oxidation state: in a salt it's usually smaller, and in an alloy it also counts how the atoms share the space.", "Our own script averages the atoms' charges, and gives any maximum of the density on a bond between two like atoms of a non-metal or metalloid to those atoms.", "The values leave out spin–orbit coupling.", "The remaining notes are on the crystal's structure and ground state.", "Without a U, the gap in r²SCAN+rVV10 of a compound with moments on an open d shell can be several times too narrow.", "r²SCAN+rVV10 can choose the wrong magnetic order, or give one to a crystal that really has none."], "values": {"mean_charges_e": {"Ag": 0.77, "Mn": 1.89, "I": 2.7, "O": -1.12}, "charges_of_unlike_sites_e": {"I1": 2.66, "I2": 2.74, "I3": 2.69, "I4": 2.73, "O1": -1.09, "O2": -1.09, "O3": -1.11, "O4": -1.1, "O5": -1.12, "O6": -1.13, "O7": -1.13, "O8": -1.12, "O9": -1.17, "O10": -1.14, "O11": -1.13, "O12": -1.14}, "mean_basin_volumes_Å3": {"Ag": 18.5, "Mn": 7.8, "I": 16.0, "O": 14.0}}, "structure": {"cell": {"a": 6.995, "b": 7.587, "c": 10.174, "alpha": 89.85, "beta": 103.12, "gamma": 100.5}, "sites": [["Ag", "2i", 0.1072, 0.1464, 0.4188], ["Mn", "2i", 0.4184, 0.0062, 0.7237], ["I", "2i", 0.1542, 0.3146, 0.7522], ["I", "2i", 0.2403, 0.7692, 0.0156], ["I", "2i", 0.2923, 0.2755, 0.1411], ["I", "2i", 0.3515, 0.6599, 0.4917], ["O", "2i", 0.0627, 0.2851, 0.1939], ["O", "2i", 0.1032, 0.7192, 0.238], ["O", "2i", 0.1152, 0.3892, 0.5795], ["O", "2i", 0.1594, 0.0791, 0.7013], ["O", "2i", 0.1832, 0.1528, 0.9809], ["O", "2i", 0.2185, 0.5301, 0.9922], ["O", "2i", 0.2667, 0.8118, 0.6002], ["O", "2i", 0.3343, 0.0753, 0.246], ["O", "2i", 0.3793, 0.831, 0.8865], ["O", "2i", 0.4573, 0.1737, 0.5562], ["O", "2i", 0.4667, 0.7875, 0.1579], ["O", "2i", 0.4743, 0.4312, 0.3734]], "relaxed_in": "r²SCAN+rVV10", "starting_structure": "a measured one from the Crystallography Open Database"}, "ground_state": {"method": "r²SCAN+rVV10", "program": "our DFT code", "energy_above_hull_meV_per_atom": 6, "magnetic_order": "antiferromagnetic"}, "run_times": {"this_property": ["Our DFT code, r²SCAN+rVV10 single point with Bader charges (72 atoms, 45 k-points, spin-polarised): 7.7 min on 16 vCPUs (AMD EPYC)."]}}